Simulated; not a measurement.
{"formula": "ScZr14Ti", "space_group": "Amm2", "property": "relaxed structure and formation energy", "method": {"name": "r²SCAN", "program": "dft", "known_error": "On alloys and other crystals with few anions or none in our tests, it missed measured formation enthalpies by 0.05 eV per atom and volumes by 1.5% on average. Its competing phases and elements may have used any of our builds. Put on one zero, their energies agreed within 0.13 meV per atom in nine of ten, but about one magnetic run in fifty ended in another state."}, "notes": ["A learned potential took the relaxation's first steps, and DFT finished it. No distortion of lower symmetry was looked for, except any that an order of spins or orbitals brings, so the crystal may be unstable against one.", "The hull is built from a list of measured and predicted phases of these elements, in the same method. Most of those were relaxed by a learned potential and then loosely by DFT, which in a few left the potential's cell as it was.", "In our tests the cohesive energies of 22 transition metals missed by 0.4 eV per atom on average, and a compound carries its elements' errors in proportion.", "The states at the Fermi level are averaged over about 0.1 eV.", "A label such as Zr1 counts that element's sites, in the structure's order.", "Our list of phases has no other structure of this formula, so none was compared.", "r²SCAN can give a metal moments that are too large, or that the real one lacks, and can choose the wrong order."], "values": {"formation_energy_eV_per_atom": 0.065, "energy_above_hull_meV_per_atom": 76, "cohesive_energy_eV_per_atom": 5.46, "band_gap_eV": 0.0, "states_at_fermi_level_per_eV_per_atom": 1.18, "unenhanced_sommerfeld_coefficient_mJ_per_K2_per_mol_of_atoms": 2.78, "density_g_per_cm3": 6.16, "volume_Å3_per_atom": 23.08, "magnetic_order": "ferromagnetic", "kind_of_order_is_decided_in_this_method": true, "net_moment_μB_per_formula_unit": 0.68, "dimensions_of_bonding": 3, "is_polar": true, "nearest_neighbours_Å": {"Zr–Ti": 2.98, "Zr–Zr": 3.05, "Sc–Zr": 3.11}, "neighbours": {"Sc": "12 Zr at 3.11 to 3.36 Å [distorted cuboctahedron]", "Zr1": "12 Zr at 3.14 to 3.36 Å [distorted cuboctahedron]", "Zr2": "10 Zr at 3.05 to 3.21 Å", "Zr3": "1 Ti at 3.09 Å, 9 Zr at 3.11 to 3.36 Å and 1 Sc at 3.22 Å", "Zr4": "10 Zr at 3.08 to 3.23 Å and 1 Sc at 3.36 Å", "Zr5": "2 Ti at 3.07 and 3.21 Å, 2 Sc at 3.11 and 3.17 Å and 9 Zr (7 at 3.13 to 3.26 and 2 at 3.72 Å)", "Zr6": "13 Zr (11 at 3.09 to 3.28 and 2 at 3.79 Å)", "Zr7": "1 Ti at 2.98 Å, 11 Zr at 3.05 to 3.79 Å and 1 Sc at 3.27 Å", "Ti": "10 Zr at 2.98 to 3.21 Å"}, "shortest_distances_of_other_pairs_Å": {"Sc–Ti": 3.88}, "lowest_mixture_of_other_formulas": [{"formula": "ScZr8", "space_group": "P6/mmm", "share_of_atoms": 0.562, "formation_energy_eV_per_atom": -0.02, "structure_is_by_analogy": true}, {"formula": "Zr", "share_of_atoms": 0.375}, {"formula": "Ti", "share_of_atoms": 0.062}], "energy_above_that_mixture_meV_per_atom": 76}, "structure": {"cell": {"a": 9.804, "b": 7.678, "c": 9.811}, "sites": [["Sc", "2a", 0, 0, 0], ["Zr", "2b", 0.5, 0, 0.0147], ["Zr", "2b", 0.5, 0, 0.5739], ["Zr", "4c", 0.2343, 0, 0.2304], ["Zr", "4c", 0.2658, 0, 0.7835], ["Zr", "4d", 0, 0.2122, 0.7234], ["Zr", "4e", 0.5, 0.2081, 0.2903], ["Zr", "8f", 0.2451, 0.2121, 0.5073], ["Ti", "2a", 0, 0, 0.4409]], "relaxed_in": "r²SCAN", "before_relaxation": {"source": "a calculated one from the Alexandria database", "space_group": "Amm2", "cell": {"a": 9.754, "b": 7.674, "c": 9.817}, "sites": [["Sc", "2a", 0, 0, 0], ["Zr", "2b", 0.5, 0, 0.0191], ["Zr", "2b", 0.5, 0, 0.5736], ["Zr", "4c", 0.232, 0, 0.2363], ["Zr", "4c", 0.2653, 0, 0.7832], ["Zr", "4d", 0, 0.2131, 0.7244], ["Zr", "4e", 0.5, 0.2099, 0.2928], ["Zr", "8f", 0.2448, 0.2149, 0.5093], ["Ti", "2a", 0, 0, 0.4414]]}}, "notes_on_the_results": {"notes": ["The formation energy is relative to hcp Sc (ferromagnetic in r²SCAN, unlike the real metal; the moments lower that metal by about 40 meV per Sc atom), ω-Zr (lower in r²SCAN than its usual form) and ω-Ti (lower in r²SCAN than its usual form)."]}, "run_times": {"relaxation_and_ground_state": ["The learned potential PET-MAD, first guess at the structure, which DFT may not use (16 atoms): 16 s on 4 vCPUs (AMD EPYC).", "r²SCAN single point, 2 runs (16 atoms): 53 s (96 k-points, light settings) and 2.1 min (32 k-points, spin-polarised) on 4 vCPUs (Intel Xeon).", "r²SCAN single point, 13 runs (spin-polarised): from 33 s (32 atoms, 48 k-points, light settings) to 13 min (64 atoms, 60 k-points) on 16 vCPUs, summing to 27 min.", "r²SCAN relaxation (16 atoms, 108 k-points, spin-polarised, 12 steps): 4.0 min on 16 vCPUs (Intel Xeon).", "r²SCAN single point with band energies (16 atoms, 240 k-points, bands at 147 k-points, spin-polarised): 3.8 min on 16 vCPUs (Intel Xeon).", "Together these used 9.4 vCPU-hours."]}}